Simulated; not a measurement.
{"formula": "InGaP2", "space_group": "R3m", "property": "point defect", "of": {"defect": "interstitial H"}, "method": {"name": "DD-RSH-CAM supercell at one k-point, with the atoms held where r²SCAN left them after a search in PBEsol, and corrected for its size", "program": "VASP 6.6.1, with our DFT code for the band gap and the permittivities, and pydefect 0.10.1 for the correction", "known_error": "Hydrogen's levels were 0.13 eV from measured ones on average in eight semiconductors."}, "notes": ["Charges from +1 to −1 were calculated, in a supercell of 48 atoms whose images lie 10.6 Å apart. There, at one mean-value k-point, away from Γ, VASP relaxed 13 defect structures with PBEsol, and then, with r²SCAN, the best at each charge that the defect held. A relaxation stops, often at its first step in the second functional, once it is predicted to gain under 4 meV more in the first or 8 meV in the second, and that gain is counted. One that runs out of steps may have up to 50 meV left. The size correction (after Kumagai and Oba) uses a static permittivity of 12.2 to 12.4 by axis.", "Only its likeliest places were calculated, so a lower one may have been missed. Only the nearest neighbours are listed, so longer bonds may be left out."], "caution": "The crystal's structure or ground state is in some doubt; see the notes after the results.", "structure": {"cell": {"a": 4.014, "c": 19.761}, "sites": [["In", "3a", 0, 0, 0], ["Ga", "3a", 0, 0, 0.4997], ["P", "3a", 0, 0, 0.1293], ["P", "3a", 0, 0, 0.6187]], "relaxed_in": "r²SCAN", "starting_structure": "a calculated one from the Materials Project"}, "values": {"host_band_gap_eV": 1.56, "stable_charges": [1, -1], "transition_levels": [{"charges": "+1/-1", "above_valence_band_eV": 1.2, "below_conduction_band_eV": 0.36}]}, "ground_state": {"method": "r²SCAN", "program": "our DFT code", "energy_above_hull_meV_per_atom": 42, "magnetic_order": "none"}, "notes_on_the_results": {"notes": ["VASP then ran DD-RSH-CAM on three of the defect's structures and on the perfect cell, with the atoms held. Those are the states that were stable in r²SCAN or might become so, and the hybrid hasn't tested any other charge. The valence-band top is the perfect cell's highest level, moved by r²SCAN's step from its k-point to the true top, and the gap of 1.6 eV is DD-RSH-CAM's by our DFT code. DD-RSH-CAM's share of exact exchange falls from 100% at short range to 10% at long range, which is the inverse of the crystal's electronic permittivity, and is half way between at 0.4 Å.", "As the Fermi level rises through the gap, the defect's charge goes from +1 to −1. (+1/−1) lies 1.20 eV above the valence-band top and 0.36 eV below the conduction-band bottom. It takes more than one electron at once (negative U), and there the charge 0 lies 0.33 eV higher.", "Counting from the valence-band top, the study from r²SCAN's energies, in HSE06's gap of 1.5 eV, has (+1/−1) at 1.13 eV. That puts (+1/−1) 0.36 eV below HSE06's conduction-band bottom.", "At a charge of +1, it has 1 P at 1.40 Å. At a charge of −1, it has 1 Ga at 1.72 Å.", "The remaining notes are on the crystal's structure and ground state.", "Another structure of this formula, one from Alexandria in space group I-42d, lies 30 meV per atom below the crystal.", "At its size, the gap in r²SCAN is typically 20 to 40% too narrow, by our tests, and can be under half the real one."]}, "run_times": {"this_property": ["Our DFT code, r²SCAN DFPT permittivity and Born charges with their ground state (4 atoms, 256 k-points, 864-point k-mesh for the density and further k-points of its own for the field's response): 76 s on 4 vCPUs (Intel Xeon 6975P-C).", "Our DFT code, RPA@r²SCAN dielectric matrix at one q-point with its ground state (4 atoms, 4 k-points, 825 empty bands, 150 eV screening cutoff): 4 s on 4 vCPUs (AMD EPYC).", "Our DFT code, DD-RSH-CAM single point (4 atoms, 196 k-points): 13 s on 16 vCPUs (AMD EPYC).", "Our DFT code, DD-RSH-CAM's screened stand-in single point with band energies (4 atoms, 196 k-points, bands at 1 k-point): 40 s on 16 vCPUs (Intel Xeon).", "Our DFT code, r²SCAN single point (4 atoms, 108 k-points): 6 s on 4 vCPUs (AMD EPYC).", "Our DFT code, HSE06 single point with band energies (4 atoms, 196 k-points, bands at 1 k-point): 26 s on 16 vCPUs (AMD EPYC).", "Our DFT code, r²SCAN single point with band energies (4 atoms, 196 k-points, bands at 4 k-points): 5 s on 4 vCPUs (AMD EPYC).", "Our DFT code, r²SCAN DFPT Γ-point phonons, permittivity and Born charges with their ground state (4 atoms, 256 k-points, 864-point k-mesh for the density and further k-points of its own for the field's response): 25 s on 16 vCPUs (AMD EPYC).", "pydefect, finite-size charge corrections, 15 runs: 2 to 3 s each on 4 vCPUs, summing to 41 s.", "Its runs, timed or not, include those on the perfect crystal, and the semilocal search for the defect's structures."]}}